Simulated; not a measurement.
{"formula": "HfRuGa", "space_group": "P-62m", "property": "Bader charges", "method": {"name": "r²SCAN, with Bader's analysis of the density", "program": "our DFT code", "known_error": "In our tests on over 100 crystals, our DFT code's and VASP's mean charges of an element differed by 0.01 e in the median, and by about 0.3 e at most, in perchlorates, where our DFT code's match a calculation with all the electrons."}, "notes": ["Sites are numbered by element in the order of the structure's list, and are given only where an element's atoms differ by 0.05 e or more.", "A Bader charge is not an oxidation state: in a salt it's usually smaller, and in an alloy it also counts how the atoms share the space.", "Our own script averages the atoms' charges, and gives any maximum of the density on a bond between two like atoms of a non-metal or metalloid to those atoms.", "Electrons between the atoms, as in an electride, count as an atom's unless the density has a maximum there.", "The values leave out spin–orbit coupling."], "structure": {"cell": {"a": 7.04, "c": 3.373}, "sites": [["Hf", "3f", 0.4027, 0, 0], ["Ru", "3g", 0.7411, 0, 0.5], ["Ga", "1a", 0, 0, 0], ["Ga", "2d", "1/3", "2/3", 0.5]], "relaxed_in": "r²SCAN", "starting_structure": "a calculated one, made by putting other elements into a structure from the Materials Project or the Crystallography Open Database and relaxing it with the learned potential PET-OMat"}, "values": {"mean_charges_e": {"Hf": 1.63, "Ru": -1.06, "Ga": -0.58}, "charges_of_unlike_sites_e": {"Ga1": -0.01, "Ga2": -0.86}, "mean_basin_volumes_Å3": {"Hf": 13.4, "Ru": 19.7, "Ga": 15.2}}, "ground_state": {"method": "r²SCAN", "program": "our DFT code", "energy_above_hull_meV_per_atom": 0, "magnetic_order": "none"}, "run_times": {"this_property": ["Our DFT code, r²SCAN single point with Bader charges (9 atoms, 735 k-points): 42 s on 4 vCPUs (AMD EPYC)."]}}